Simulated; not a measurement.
{"what": "One O atom of 5 eV hits fluorinated monoclinic HfO₂(-111), with 18.3 F per nm², along the normal, as an ion from a plasma would", "aimed_at": "a point 0.1 Å from the highest Hf atom", "series": "Other records change one of the energy, the projectile, the angle, the aim and the surface.", "method": "Born–Oppenheimer dynamics on r²SCAN forces from plane-wave PAW DFT in VASP, at a cutoff of 400 eV, with the PAW files F_GW_new, Hf_sv_GW and O_GW_new, the Γ point, Gaussian smearing of 0.08 eV and no dipole correction. Our script moved the atoms by velocity Verlet, with a varying time step. The slab was relaxed in r²SCAN, to forces of 0.04 eV/Å, and starts at rest, with no thermal or zero-point motion. The O arrives as a neutral atom with 5 eV far from the surface, and stands for an ion that has been neutralised on its way in. It starts spin-polarised, and the total spin is free to change. A lower spin is tried as it nears an atom, and is taken once it's the lower state, with the difference going into the projectile's motion. The atoms at the slab's back are on weak springs, with friction and a mass of at least 16 daltons, so that they take up the shock as a deep solid would. Atoms over 4.6 Å to the side of the first contact have a weaker friction, which takes up what would have spread sideways, unless the projectile has touched them or they're off their sites. Spin-polarised states are tried as atoms come loose. They're also tried every 70 steps while a bond is broken. If a trial's state is lower, and the atom or group that gains the moment is loose, that gets the difference back as motion, having been pulled back by too high a state. Otherwise the difference is lost. Whatever comes clear of the slab is taken out of the cell, and its energy is corrected for the rest of its way by calculating it and the slab apart. The run ends 60 fs after the last atom had 1 eV or was on its way out, or at a limit of time or steps. It goes on for up to 510 fs after the hardest collision while a halogen, or a projectile heavier than He, is driven in and most of the energy is potential, since it may then rebound. If a bond has changed, an atom other than H is over 2 Å from its place, or the slab has gained or lost an atom, it's then relaxed with its back held, which is a sudden quench.", "surface": "The slab was cut from the bulk crystal, with 3 trilayers, of which the lowest is held. Some of the top layer's O were each exchanged for two F, at places that were sought with the learned potential PET-MAD and ranked in r²SCAN+rVV10. That layer is an oxyfluoride, with about a quarter of the F below the surface. Its back has the same ending, which is held too. The cell is Hf₃₆O₄₈F₄₈, over 131 Å², and 10.8 Å thick. Here only 45 atoms count as its back, and the rest are free.", "known_errors": "This is one trajectory, and no yield or mean. The first collision changes smoothly with the aim and the energy, but what leaves and what damage stays can change wholly with a shift of a few tenths of an Å, as a real surface's vibrations would bring. The surface is undamaged, where one under a plasma is soon disordered. The electrons stay in their ground state, so an ion's neutralisation energy and any heating of the electrons are left out. Along the part of its path that lies no more than 1 Å outside the slab, Lindhard and Scharff's formula puts the projectile's loss to them at 1.7 eV (33% of its energy), which is only a rough guide for so slow an atom, and ignores the slab's gap, which should lessen it. A real atom needs spin–orbit coupling to change its total spin, and so may well keep it through a collision in which this one loses it. The usual cells' sizes and frictions were tested with the learned potential NEP89 and a ZBL repulsion, on 780 impacts of Ar at 25 to 75 eV on 13 surfaces, against cells of about 800 to 1,500 atoms, which for the amorphous ones were wider but no deeper. The projectile's fate was the same in 97%, and the energy that it kept differed by a mean 0.4% of the impact's. Where either cell lost an atom off its top, both lost as many in about 70%. The counts of broken bonds differed by 28% of their mean. This sort of impact hasn't been checked against measurements.", "doubts": ["Some of these results are doubtful; see the notes after them."], "depths": "Depths count down from the host's top, which is the highest atom of its own elements in the slab at rest, outside any loose molecule, and are negative above that. Bonds are judged by distance.", "first_atoms_near_the_line_of_flight_in_r²SCAN": [{"atom": "F", "depth_Å": -1.78, "off_the_line_by_Å": 0.54, "bonded_to": "1 Hf", "its_shortest_bond_Å": 1.88, "Bader_charge_e": -0.63}, {"atom": "Hf", "depth_Å": 0.0, "off_the_line_by_Å": 0.1, "bonded_to": "3 O and 5 F", "its_shortest_bond_Å": 1.88, "Bader_charge_e": 2.75}, {"atom": "F", "depth_Å": 0.72, "off_the_line_by_Å": 1.97, "bonded_to": "3 Hf", "its_shortest_bond_Å": 2.18, "Bader_charge_e": -0.79}, {"atom": "O", "depth_Å": 1.71, "off_the_line_by_Å": 1.31, "bonded_to": "3 Hf", "its_shortest_bond_Å": 2.05, "Bader_charge_e": -1.29}], "the_hardest_collision": {"about": "The step with the greatest force on the projectile, before anything had left. Its potential energy counts from the slab at rest and the projectile far away, and is a single point in each method on r²SCAN's structures.", "fs": 194.8, "depth_Å": -1.69, "nearest_atom": "F", "distance_Å": 1.17, "r²SCAN_force_eV_per_Å": 19.6, "the_projectile's_kinetic_energy_eV": 0.11, "potential_energy_eV": {"r²SCAN": 3.55, "r²SCAN+rVV10": 3.46, "PBEsol": 2.51, "RPBE": 3.49}, "the_methods'_spread": "1.04 eV, which is 21% of the impact's energy"}, "afterwards": {"about": "The slab was relaxed in r²SCAN to forces of 0.05 eV/Å, which can leave a few tenths of an eV of strain. The lasting energy is that of this slab over the untouched slab's and the free projectile's. The other methods' are single points on r²SCAN's structures.", "lasting_energy_eV (negative is downhill)": {"r²SCAN": -0.09, "r²SCAN+rVV10": -0.14, "PBEsol": -0.91, "RPBE": -0.3}, "methods_on_its_sign": "too near zero to tell", "starting_places_with_no_like_atom_within_1_Å": "1 F", "the_projectile's_place": "-0.13 0.33 1.95", "the_furthest_moves_of_over_1_Å": ["F from 0.24 0.48 1.78 to 0.96 0.10 2.80"]}, "starting_structure": {"about": "36 atoms at and beneath the first contact, relaxed in r²SCAN. All places are in Cartesian Å, with x and y from the aim, and z from the host's top. The line of flight crosses x = y = 0 at z = 0.00.", "cell": [[11.87, 0.0, 0.0], [-4.945, 11.033, 0.0], [0.0, 0.0, 24.8]], "r²SCAN_gap_on_these_k-points_eV": 5.22, "atoms": ["F 0.24 0.48 1.78", "F 3.10 1.10 1.19", "F -3.17 -2.58 1.19", "F 1.48 3.19 0.96", "F 0.81 -4.17 0.96", "F -2.21 0.02 0.89", "F 1.67 -1.21 0.64", "F -3.94 2.47 0.64", "F -1.04 2.16 0.33", "Hf -0.09 -0.03 0.00", "O -0.93 -1.87 -0.09", "Hf -3.02 -1.43 -0.29", "Hf 3.25 2.25 -0.29", "Hf 0.15 3.62 -0.48", "Hf -0.51 -3.74 -0.48", "F 1.21 1.55 -0.72", "Hf 2.80 -1.57 -0.98", "Hf -2.80 2.10 -0.98", "F 1.49 -3.29 -1.08", "F -4.12 0.39 -1.08", "F 2.15 4.07 -1.09", "O 3.69 0.29 -1.21", "O -2.58 -3.39 -1.21", "O -1.92 3.96 -1.21", "O -1.66 0.37 -1.43", "O 1.05 -0.79 -1.71", "O 0.15 3.21 -2.42", "O -3.30 -1.43 -2.73", "O 2.96 2.24 -2.73", "O -2.52 2.19 -3.08", "O 3.09 -1.49 -3.08", "O -0.92 -1.66 -3.54", "Hf -2.02 0.13 -3.55", "Hf 1.03 -1.03 -3.77", "O -0.07 0.76 -3.78", "Hf 1.22 2.31 -3.97"]}, "notes_on_the_results": {"doubts": ["The total energy rose by up to 1.02 eV (20% of the impact's energy)."]}, "run_times": ["r²SCAN relaxation in VASP (132 atoms): 1,731 s on 32 vCPUs (AMD EPYC).", "single points of a free atom or molecule in VASP, in several spin states (r²SCAN) (1 atoms): 85 s on 16 vCPUs (AMD EPYC).", "a leg of a r²SCAN trajectory in VASP, 5 runs (133 atoms): 2,912 to 7,563 s each on 32 vCPUs (AMD EPYC, Intel Xeon).", "single points in VASP (r²SCAN, r²SCAN+rVV10, PBEsol, RPBE), 3 runs (132 to 133 atoms): 383 to 757 s each on 32 vCPUs (AMD EPYC).", "single points of a free atom or molecule in VASP, in several spin states (r²SCAN, r²SCAN+rVV10, PBEsol, RPBE) (1 atoms): 234 s on 16 vCPUs (AMD EPYC).", "r²SCAN relaxation in VASP, after an impact (133 atoms): 3,746 s on 32 vCPUs (Intel Xeon).", "r²SCAN single point in VASP, with Bader's charges by critic2 (132 atoms): 262 s on 32 vCPUs (AMD EPYC)."]}